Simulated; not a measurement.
{"material": "amorphous SiO₂/largely crystalline HfO₂ with an oxide layer of W", "family": "dipole layers between amorphous silica and largely crystalline hafnia", "design": {"dopant": "W", "codopant": null, "share": 50}, "added_cations_1e14_per_cm2": {"W": 7.26}, "method": "Learned potentials made this structure. NEP89 quenched the two films, and PET-MAD relaxed them, and then, with every mass set to 25 u, melted the middle of the stack at 5000 K, held it at 3200 K for 4.5 ps, cooled it to 1400 K in 9 ps and then to 100 K, and relaxed it. r²SCAN at 500 eV (PAW, Γ point, dipole correction) then relaxed it for up to 12 steps, towards 0.12 eV/Å. Atoms tagged 0 stayed where the potentials put them, and those tagged 2 moved as one body. The undoped stacks' and crystalline oxides' values were calculated beforehand in the DFT code, with the same PAW files. A threshold shift is the vacuum step of a blank, which is the same stack with a layer of HfO₂, less this stack's.", "check_against_measurements": "This method missed its check: for six elements, differences between mean shifts were 0.32 V off, where 0.25 was allowed and predicting no change gives 0.44. That supports a large change's direction, and not its size. The other quantities are unchecked. No measured shift was compared for W.", "limits": "There is no silicon channel, gate metal or fixed charge, and the layer was put at the interface by hand. The potentials have no explicit long-range electrostatics. PET-MAD's energies favour large dipoles more than r²SCAN's do, so it probably exaggerates differences between layers. The slab's free faces can set its gap. The melt's height is fixed by an assumed volume for each oxide, which the added thickness mostly repeats.", "note": "This is one small glass. Its step scatters from glass to glass by 0.6 to 1.2 V, depending on the layer, so only the mean of many is a prediction. A state's shares are as the DFT code divides it among the atoms, and another division would give other shares.", "zero_of_the_shifts": "The blank only adds HfO₂ to HfO₂, which should shift nothing, yet its vacuum step lies 0.26 ± 0.05 V from that of the stack with no layer, for an unknown cause. So the zero of these shifts is unsure by about that much, and those from the blank were mostly more negative than the measured ones. This layer's mean shift is negative from the blank and positive from the stack with no layer, so the calculation doesn't show which way it moves a threshold.", "threshold_shift_of_all_cells_V": {"mean": -0.239, "standard_error": 0.08, "cells": 127, "mean_from_the_stack_with_no_layer": 0.022}, "r2SCAN": {"vacuum_step_hafnia_less_silica_eV": -1.567, "slab_gap_eV": 2.768, "highest_filled_state_shares": {"O": 0.93, "Si": 0.0, "Hf": 0.07, "W": 0.0}, "lowest_empty_state_shares": {"O": 0.4, "Si": 0.01, "Hf": 0.02, "W": 0.58}, "threshold_shift_V": -0.052, "largest_force_left_eV_per_angstrom": 0.082, "dopants": {"W": {"effective_coordination_number": 4.67, "oxygen_bond_angstrom": 1.842, "share_of_its_oxygens_on_Si": 0.12, "share_of_its_oxygens_on_Hf": 0.58}}, "Si_O_Si_bridges": 45, "oxygens_on_one_Si": 6, "O_O_bonds": 0}, "structure_from_the_learned_potentials": {"cell_angstrom": [10.5, 10.5, 31.0], "elements": "O O O O O O Si Si O Si Si O Si Si O O O Si O O O O O Si O Si O O O O O O Si O O Si Si Si O Si O O O O Si O O O Si O O Si Si Si O Si O O O Si O Si O O O Si O O O Si O O O Hf O Hf O O Hf O O O O O Hf Hf O O O O O O Hf O Hf O O O O Hf O O O O O O Hf Hf Hf Hf O O Hf O O O Hf Hf O O O Hf O O O Hf Hf Hf O Hf O O O Hf Hf O O Hf O O O O O Hf O W O O O O O W W O O O W W W O O W O O O O O W O O O O O O O O", "tags": "01001011010111000000111110000110010111011001010100001110001000111111111121122112221212221211211211112221111212112222212221212222212112111211211111111111111111111111111111111111", "positions_angstrom": [[6.141, 8.973, 7.54], [9.843, 4.497, 14.766], [9.391, 1.949, 9.3], [10.166, 5.298, 6.494], [1.095, 7.757, 10.01], [6.963, 2.756, 8.653], [8.346, 3.211, 9.423], [1.704, 7.699, 15.516], [1.742, 6.793, 5.722], [4.581, 8.768, 10.698], [8.683, 5.002, 7.1], [8.512, 0.124, 11.325], [7.018, 4.25, 11.966], [2.303, 9.247, 12.916], [5.403, 3.307, 6.695], [3.148, 7.397, 7.899], [1.824, 9.548, 8.223], [3.17, 6.574, 6.494], [3.683, 3.306, 8.673], [4.172, 9.455, 9.289], [5.9, 9.604, 11.109], [6.66, 3.161, 13.081], [9.554, 7.006, 11.435], [2.823, 3.314, 10.047], [4.718, 7.167, 10.445], [0.199, 6.823, 6.244], [8.494, 9.266, 6.816], [4.538, 7.1, 5.766], [6.724, 8.22, 5.245], [2.682, 1.876, 10.828], [1.385, 4.149, 9.845], [7.877, 6.436, 6.879], [0.592, 8.653, 8.81], [3.139, 4.272, 11.388], [10.077, 9.801, 9.294], [9.003, 0.397, 9.792], [0.571, 7.48, 11.494], [7.204, 9.904, 12.026], [7.638, 0.006, 9.054], [7.969, 6.967, 11.71], [2.01, 6.723, 19.309], [3.407, 5.007, 6.746], [8.854, 4.558, 8.674], [1.569, 6.293, 11.933], [5.357, 8.448, 6.183], [7.65, 5.628, 12.589], [4.016, 9.436, 6.525], [2.054, 2.75, 13.421], [8.147, 7.855, 6.034], [7.968, 3.675, 6.415], [6.979, 1.038, 6.707], [7.304, 10.127, 7.528], [2.914, 1.718, 12.464], [5.742, 5.991, 10.038], [6.734, 0.437, 13.188], [4.506, 4.257, 7.661], [0.11, 7.644, 7.646], [5.345, 5.358, 8.575], [7.625, 8.373, 12.468], [3.329, 9.028, 7.974], [9.567, 7.525, 5.266], [6.842, 2.643, 7.043], [8.092, 3.533, 10.971], [6.495, 5.764, 19.091], [3.483, 8.852, 11.892], [5.9, 1.799, 13.558], [5.762, 4.714, 11.043], [9.458, 0.092, 16.195], [7.204, 6.734, 10.267], [1.576, 4.798, 11.366], [0.836, 8.766, 12.407], [2.445, 8.607, 14.4], [10.438, 3.632, 25.753], [1.817, 2.952, 21.392], [7.204, 4.762, 22.023], [10.436, 10.323, 24.228], [5.186, 9.204, 23.941], [4.111, 2.957, 21.488], [5.554, 8.082, 21.74], [5.185, 6.482, 23.741], [5.187, 3.953, 23.931], [6.934, 3.633, 25.751], [8.367, 5.073, 17.451], [8.686, 9.208, 23.935], [5.033, 1.162, 21.638], [6.936, 5.071, 24.222], [10.438, 6.439, 25.693], [10.434, 1.189, 25.705], [6.618, 10.194, 22.098], [1.685, 9.203, 23.936], [8.499, 3.771, 19.867], [7.307, 10.334, 19.526], [1.685, 7.73, 25.325], [3.491, 10.301, 22.154], [0.57, 8.059, 18.658], [8.687, 3.958, 23.939], [7.032, 8.021, 17.67], [9.988, 4.893, 22.099], [6.022, 3.184, 18.781], [5.861, 9.587, 18.359], [5.194, 1.232, 23.744], [8.686, 6.485, 23.739], [3.433, 8.879, 25.755], [6.328, 0.993, 17.568], [0.319, 7.668, 21.542], [8.873, 1.364, 20.683], [5.74, 4.236, 20.549], [1.686, 2.484, 25.33], [8.659, 9.897, 21.043], [5.185, 7.732, 25.328], [9.833, 6.123, 19.56], [0.21, 4.812, 17.219], [10.438, 5.069, 24.222], [3.436, 6.436, 25.697], [1.69, 6.48, 23.739], [10.434, 8.88, 25.752], [3.436, 10.317, 24.227], [9.203, 6.608, 21.578], [6.935, 6.439, 25.696], [6.936, 8.881, 25.754], [8.687, 1.238, 23.744], [7.505, 1.823, 19.146], [1.688, 3.951, 23.935], [9.651, 1.986, 13.364], [3.437, 3.63, 25.752], [3.437, 5.069, 24.222], [8.685, 7.735, 25.324], [5.188, 2.485, 25.326], [3.438, 1.188, 25.696], [8.752, 3.091, 21.889], [1.682, 1.231, 23.747], [7.609, 7.884, 21.479], [9.771, 7.262, 17.262], [6.936, 10.323, 24.229], [5.205, 2.656, 16.899], [9.655, 9.108, 19.533], [5.042, 6.117, 21.221], [8.686, 2.485, 25.33], [2.195, 1.378, 20.258], [10.474, 10.164, 22.117], [6.94, 1.19, 25.704], [9.254, 2.362, 17.936], [4.716, 5.579, 14.049], [1.694, 9.195, 21.613], [2.383, 4.994, 21.657], [4.227, 5.436, 15.667], [3.956, 4.863, 19.459], [5.284, 8.501, 19.922], [7.877, 6.487, 15.552], [0.783, 3.721, 19.683], [6.653, 2.364, 21.12], [2.993, 0.496, 18.77], [6.751, 6.236, 17.425], [1.206, 0.607, 17.815], [0.303, 6.988, 14.956], [2.268, 0.338, 12.98], [9.532, 6.025, 15.989], [9.906, 4.469, 18.821], [10.382, 1.342, 16.88], [4.624, 0.54, 19.75], [0.341, 4.15, 12.224], [0.251, 3.182, 13.809], [5.661, 1.913, 15.131], [3.482, 1.913, 17.784], [0.626, 2.358, 15.61], [3.638, 3.764, 15.954], [1.44, 8.47, 16.893], [3.186, 6.107, 20.528], [3.264, 7.72, 21.596], [1.936, 9.403, 19.628], [4.486, 1.758, 12.752], [5.058, 6.813, 16.757], [0.128, 2.529, 22.146], [2.63, 6.376, 15.772], [3.875, 9.751, 17.757], [5.908, 4.626, 16.512]]}, "structure_after_r2SCAN": {"cell_angstrom": [10.5, 10.5, 31.0], "elements": "O O O O O O Si Si O Si Si O Si Si O O O Si O O O O O Si O Si O O O O O O Si O O Si Si Si O Si O O O O Si O O O Si O O Si Si Si O Si O O O Si O Si O O O Si O O O Si O O O Hf O Hf O O Hf O O O O O Hf Hf O O O O O O Hf O Hf O O O O Hf O O O O O O Hf Hf Hf Hf O O Hf O O O Hf Hf O O O Hf O O O Hf Hf Hf O Hf O O O Hf Hf O O Hf O O O O O Hf O W O O O O O W W O O O W W W O O W O O O O O W O O O O O O O O", "tags": "01001011010111000000111110000110010111011001010100001110001000111111111121122112221212221211211211112221111212112222212221212222212112111211211111111111111111111111111111111111", "positions_angstrom": [[6.141, 8.973, 7.54], [10.205, 4.245, 14.954], [9.391, 1.949, 9.3], [10.166, 5.298, 6.494], [1.13, 7.793, 10.022], [6.963, 2.756, 8.653], [8.352, 3.206, 9.414], [2.191, 7.547, 15.556], [1.742, 6.793, 5.722], [4.646, 8.753, 10.671], [8.683, 5.002, 7.1], [8.561, 0.088, 11.311], [7.074, 4.197, 11.981], [2.416, 9.17, 12.935], [5.403, 3.307, 6.695], [3.148, 7.397, 7.899], [1.824, 9.548, 8.223], [3.17, 6.574, 6.494], [3.683, 3.306, 8.673], [4.172, 9.455, 9.289], [5.961, 9.586, 11.102], [6.774, 3.052, 13.057], [9.628, 6.951, 11.428], [2.894, 3.237, 10.077], [4.809, 7.158, 10.423], [0.199, 6.823, 6.244], [8.494, 9.266, 6.816], [4.538, 7.1, 5.766], [6.724, 8.22, 5.245], [2.91, 1.799, 10.865], [1.392, 3.958, 9.924], [7.877, 6.436, 6.879], [0.592, 8.653, 8.81], [3.219, 4.248, 11.365], [10.077, 9.801, 9.294], [9.01, 0.397, 9.781], [0.641, 7.431, 11.496], [7.284, 9.827, 12.015], [7.638, 0.006, 9.054], [8.045, 6.888, 11.692], [2.654, 6.48, 19.376], [3.407, 5.007, 6.746], [8.854, 4.558, 8.674], [1.617, 6.212, 11.866], [5.357, 8.448, 6.183], [7.737, 5.564, 12.59], [4.016, 9.436, 6.525], [2.342, 2.693, 13.439], [8.147, 7.855, 6.034], [7.968, 3.675, 6.415], [6.979, 1.038, 6.707], [7.304, 10.127, 7.528], [3.115, 1.598, 12.496], [5.799, 5.95, 10.039], [6.896, 0.306, 13.239], [4.506, 4.257, 7.661], [0.11, 7.644, 7.646], [5.345, 5.358, 8.575], [7.683, 8.294, 12.43], [3.329, 9.028, 7.974], [9.567, 7.525, 5.266], [6.842, 2.643, 7.043], [8.143, 3.513, 10.964], [7.088, 5.525, 19.215], [3.554, 8.803, 11.864], [6.1, 1.679, 13.608], [5.817, 4.68, 11.057], [10.022, -0.204, 16.342], [7.282, 6.653, 10.251], [1.633, 4.693, 11.394], [0.942, 8.643, 12.5], [2.709, 8.552, 14.402], [11.113, 3.359, 25.846], [2.45, 2.725, 21.473], [7.855, 4.488, 22.129], [11.111, 10.049, 24.32], [5.862, 8.931, 24.033], [4.737, 2.695, 21.611], [6.2, 7.828, 21.84], [5.861, 6.209, 23.834], [5.862, 3.679, 24.024], [7.609, 3.36, 25.843], [8.942, 4.836, 17.581], [9.361, 8.934, 24.027], [5.682, 0.908, 21.729], [7.611, 4.798, 24.314], [11.114, 6.165, 25.785], [11.109, 0.916, 25.797], [7.283, 9.943, 22.188], [2.36, 8.929, 24.028], [9.118, 3.536, 19.953], [7.945, 10.111, 19.594], [2.36, 7.457, 25.417], [4.176, 10.02, 22.249], [1.193, 7.812, 18.765], [9.362, 3.684, 24.031], [7.601, 7.778, 17.805], [10.637, 4.644, 22.181], [6.621, 2.946, 18.896], [6.47, 9.376, 18.457], [5.869, 0.958, 23.836], [9.361, 6.212, 23.831], [4.108, 8.605, 25.847], [6.918, 0.795, 17.635], [1.025, 7.381, 21.647], [9.517, 1.132, 20.751], [6.366, 3.988, 20.662], [2.361, 2.21, 25.422], [9.278, 9.682, 21.142], [5.861, 7.458, 25.42], [10.478, 5.871, 19.658], [0.804, 4.624, 17.302], [11.114, 4.796, 24.314], [4.112, 6.163, 25.789], [2.366, 6.206, 23.831], [11.11, 8.607, 25.844], [4.111, 10.044, 24.319], [9.874, 6.377, 21.671], [7.611, 6.166, 25.788], [7.612, 8.608, 25.846], [9.362, 0.964, 23.836], [8.116, 1.597, 19.216], [2.363, 3.677, 24.027], [9.928, 1.786, 13.473], [4.113, 3.357, 25.844], [4.112, 4.795, 24.314], [9.36, 7.462, 25.416], [5.863, 2.212, 25.418], [4.114, 0.915, 25.788], [9.417, 2.84, 21.974], [2.357, 0.957, 23.839], [8.248, 7.609, 21.602], [10.33, 7.056, 17.404], [7.612, 10.05, 24.321], [5.739, 2.462, 17.024], [10.277, 8.804, 19.693], [5.664, 5.86, 21.336], [9.362, 2.211, 25.423], [2.827, 1.125, 20.378], [11.118, 9.889, 22.212], [7.616, 0.917, 25.796], [9.858, 2.126, 18.001], [5.328, 5.297, 14.168], [2.346, 8.944, 21.716], [2.984, 4.76, 21.733], [4.777, 5.276, 15.776], [4.588, 4.604, 19.578], [5.932, 8.276, 20.031], [8.41, 6.3, 15.714], [1.408, 3.468, 19.746], [7.285, 2.109, 21.206], [3.592, 0.245, 18.868], [7.315, 5.996, 17.546], [1.804, 0.381, 17.907], [0.819, 6.742, 15.061], [2.35, 0.266, 12.984], [10.072, 5.828, 16.137], [10.521, 4.225, 18.907], [10.958, 1.073, 16.955], [5.239, 0.297, 19.832], [0.493, 4.027, 12.356], [0.535, 2.988, 13.896], [5.993, 1.786, 15.198], [4.051, 1.683, 17.896], [1.095, 2.064, 15.612], [4.137, 3.658, 16.188], [1.989, 8.261, 16.97], [3.816, 5.869, 20.616], [3.912, 7.466, 21.687], [2.56, 9.162, 19.723], [4.664, 1.565, 12.856], [5.614, 6.604, 16.895], [0.786, 2.274, 22.258], [3.239, 6.312, 15.713], [4.476, 9.515, 17.846], [6.467, 4.419, 16.636]]}, "run_times": ["melt and quench of 2 cells with the learned potential PET-MAD, 64 runs (176 atoms): 2,266 to 5,828 s each on 4 vCPUs (AMD EPYC, Intel Xeon).", "r²SCAN relaxation, 126 runs (176 atoms): 113 to 816 s each on 16 vCPUs (AMD EPYC, Intel Xeon).", "HSE06 single point, 4 runs (176 atoms): 574 to 992 s each on 16 vCPUs (AMD EPYC, Intel Xeon).", "r²SCAN relaxation (176 atoms): 554 s on 16 vCPUs (AMD EPYC)."]}